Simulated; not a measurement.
{"reaction": "Cu(hfac)(C2H4) → Cu(hfac) + C2H4", "what": "Loss of C2H4 from (ethylene)(hexafluoroacetylacetonato)copper as a neutral molecule, in the gas", "ligands": {"hfac": "hexafluoroacetylacetonato", "C2H4": "ethylene"}, "about": "Each species is calculated as one uncharged molecule in vacuum, in its lowest form found, whatever its form in a real solid, liquid or vapour. Molecules are chosen to fill series, and some have never been made.", "series": ["Loss of L from Cu(hfac)L as a neutral molecule, in the gas", "Loss of C2H4 from Cu(C2H4)Z as a neutral molecule, in the gas"], "method": {"program": "The DFT code, in Gaussian basis sets, with all electrons and scalar relativity (X2C).", "structures": "Shapes, conformers and spins were searched with the learned potential OrbMol-v2. The lowest few of each spin were then relaxed in PBE0-D3(BJ), which also gave the harmonic vibrations. That used x2c-TZVPPall on C and H, and the energies' basis on other atoms.", "energies": "Single points on those structures, each with a search for lower electronic states, in x2c-TZVPPall (quadruple zeta from K on) with added diffuse functions, and with no counterpoise correction. Open shells are unrestricted, and so is a singlet where that lowers it. Each species has the spin that is lowest in ωB97M-V, which is the main method. ωB97M(2) is a double hybrid. Its second-order term can fail badly for a partly filled d shell, above all in the first row.", "CCSD(T)": "On restricted Hartree–Fock orbitals, in x2c-TZVPPall, plus MP2's change on going to x2c-QZVPPall with added diffuse functions. Hf to Hg instead have cc-pwCVTZ-PP and cc-pwCVQZ-PP, with core potentials. The valence is correlated, with any shells just under it, and the rest is frozen. It isn't extrapolated to a complete basis.", "thermal_terms": "An ideal gas at 1 bar, of rigid rotors with PBE0-D3(BJ)'s unscaled harmonic vibrations. The entropy of modes under about 100 cm⁻¹ is damped by Grimme's formula. Only one conformer counts, so entropies and free energies of floppy molecules are rough. All the methods share these terms, and the spin–orbit shift.", "charges_and_bond_orders": "Intrinsic charges and spin populations come from the DFT code's own form of intrinsic atomic orbitals, and bond orders are Wiberg–Mayer indices in similar orbitals.", "spin_orbit_coupling": "Only degenerate radicals' first-order lowering is counted, from their PBE0 orbitals, or for a free atom from the DFT code's built-in PBE atom."}, "check_against_measurements": "On 25 measured binding enthalpies of neutral ligands (mostly CO on transition metals, and amines and ethers on group 13), ωB97M-V is off by a mean of 13 kJ/mol (12%), and misses the marks that were set beforehand. Its changes between like molecules are 52% off, and 23 of the 27 clear ones have the right sign. The other methods' mean errors are PBE0-D3(BJ) 14% (a miss), r²SCAN-D4 17% (a miss), ωB97M(2) 27% (a miss), CCSD(T) 9.9% on 18. CCSD(T)'s leaves out 2 cases with a free Cu atom or opposed spins, withheld by a rule made after this check showed that such values can be far off.", "check_of_the_search": "Of 139 random reactions that were searched again, with 2.5 times the effort and other random starts, 0 of 263 species and 2 of 32 saddles came out over 4 kJ/mol lower. The largest fall in a barrier was 41 kJ/mol (13%). The reaction enthalpies moved by a mean of 0.1 kJ/mol (0.04%). That leaves out 1 whose repeat hadn't ended.", "products_less_reactants": {"enthalpy_at_298_K_kJ_per_mol": {"ωB97M-V": 152.7, "PBE0-D3(BJ)": 167.3, "r²SCAN-D4": 201.2, "ωB97M(2)": 179.3, "CCSD(T)": 168.7}, "agreement": "The 5 values agree on its sign. They span 48 kJ/mol, or 32% of ωB97M-V's.", "its_parts_kJ_per_mol": {"ωB97M-V electronic energy": 159.1, "spin–orbit shift": 0.0, "PBE0-D3(BJ) zero-point energy": -8.2, "heating to 298 K": 1.9}, "PBE0-D3(BJ)_entropy_at_298_K_J_per_mol_K": 162, "ωB97M-V_Gibbs_energy_at_1_bar_kJ_per_mol": {"298 K": 104, "500 K": 70, "700 K": 37}, "D3(BJ)_dispersion's_part_of_PBE0's_value_kJ_per_mol": 8.0}, "the_broken_bond_in_PBE0-D3(BJ)": {"ligand": "C2H4", "binds": "by 2 of its 2 possible donor atoms", "distances_Å": {"Cu–C": [1.973, 1.975]}, "sum_of_those_bonds'_orders": 0.81, "ligand's_intrinsic_charge_e": -0.17, "ligand's_Bader_charge_e": -0.02, "electronic_energy_to_part_the_unrelaxed_fragments_kJ_per_mol": 205, "their_relaxation_afterwards_kJ_per_mol": {"the rest": -11, "the ligand": -20}}, "ceilings_on_the_rate": {"method": "A rough ceiling, as no path was searched: the equilibrium constant, times the rate at which the two products would rejoin if every collision of hard spheres 5 Å across did so, and at most kT/h. A barrier to rejoining, a change of spin or the need to line up makes the real rate lower, perhaps by powers of ten. It's the forward rate alone, in the high-pressure limit, so a small molecule at a reactor's pressure can be far slower, and a surface far faster. The rates aren't checked against measurements, and an error of 10 kJ/mol changes one 8-fold at 300 °C. The methods share their entropies, whose error can be tenfold too, and isn't in the spread.", "200 °C": {"log10_of_the_rate_per_s": {"ωB97M-V": 1.6, "PBE0-D3(BJ)": 0.0, "r²SCAN-D4": -3.7, "ωB97M(2)": -1.3, "CCSD(T)": -0.2}, "spread_across_methods_in_powers_of_ten": 5.4, "in_ωB97M-V": {"set_by": "the products' parting", "ΔH_kJ_per_mol": 151, "log10_of_the_prefactor_of_exp(−ΔH/RT)_per_s": 18.2}}, "300 °C": {"log10_of_the_rate_per_s": {"ωB97M-V": 4.5, "PBE0-D3(BJ)": 3.2, "r²SCAN-D4": 0.1, "ωB97M(2)": 2.1, "CCSD(T)": 3.1}, "spread_across_methods_in_powers_of_ten": 4.4, "in_ωB97M-V": {"set_by": "the products' parting", "ΔH_kJ_per_mol": 149, "log10_of_the_prefactor_of_exp(−ΔH/RT)_per_s": 18.1}}, "400 °C": {"log10_of_the_rate_per_s": {"ωB97M-V": 6.6, "PBE0-D3(BJ)": 5.4, "r²SCAN-D4": 2.8, "ωB97M(2)": 4.5, "CCSD(T)": 5.3}, "spread_across_methods_in_powers_of_ten": 3.8, "in_ωB97M-V": {"set_by": "the products' parting", "ΔH_kJ_per_mol": 148, "log10_of_the_prefactor_of_exp(−ΔH/RT)_per_s": 18.0}}}, "species": [{"species": "Cu(hfac)(C2H4)", "name": "(ethylene)(hexafluoroacetylacetonato)copper", "formula": "C7H5CuF6O2", "spin": "singlet", "starts_relaxed": {"by the learned potential": 48, "by DFT, until clearly higher": 2}, "in_PBE0-D3(BJ)": {"bonds_to_the_centre": [{"ligand": "hfac", "count": 1, "binds": "by 2 of its 2 possible donor atoms", "distances_Å": {"Cu–O": [1.936, 1.937]}, "sum_of_those_bonds'_orders": 0.42, "ligand's_intrinsic_charge_e": -0.75}, {"ligand": "C2H4", "count": 1, "binds": "by 2 of its 2 possible donor atoms", "distances_Å": {"Cu–C": [1.973, 1.975]}, "sum_of_those_bonds'_orders": 0.81, "ligand's_intrinsic_charge_e": -0.17}], "angles_degrees": {"C2H4–Cu–O": [132], "O–Cu–O": [95]}, "centre's_charge_e": {"intrinsic": 0.92, "Bader": 0.77}, "dipole_moment_D": 3.39, "highest_filled_level_eV": -7.54, "orbital_gap_eV": 5.09, "zero_point_energy_kJ_per_mol": 318.8, "entropy_at_298_K_J_per_mol_K": 532, "strongest_harmonic_infrared_bands_[cm⁻¹,km/mol]": [[1195, 500], [1236, 486], [1281, 452], [1546, 265], [1703, 426]], "atoms_Å": "Cu 0.000 0.000 0.000; F -0.681 -3.110 3.320; C -1.739 -2.857 2.550; F -1.867 -3.861 1.681; F -2.821 -2.854 3.331; C -1.541 -1.531 1.796; O -0.519 -1.525 1.075; C -2.478 -0.517 1.981; C -2.377 0.713 1.335; C -3.463 1.770 1.602; F -4.397 1.351 2.457; F -2.912 2.874 2.108; F -4.071 2.098 0.462; O -1.498 1.103 0.535; H -3.308 -0.691 2.644; C 1.192 0.935 -1.266; C 1.665 -0.335 -1.006; H 1.597 1.800 -0.751; H 0.615 1.145 -2.160; H 2.453 -0.501 -0.279; H 1.471 -1.156 -1.688"}}, {"species": "Cu(hfac)", "name": "(hexafluoroacetylacetonato)copper", "formula": "C5HCuF6O2", "spin": "singlet", "spins_tried": ["singlet", "triplet"], "starts_relaxed": {"by the learned potential": 30, "by DFT, until clearly higher": 4}, "in_PBE0-D3(BJ)": {"bonds_to_the_centre": [{"ligand": "hfac", "count": 1, "binds": "by 2 of its 2 possible donor atoms", "distances_Å": {"Cu–O": [1.897, 1.897]}, "sum_of_those_bonds'_orders": 0.55, "ligand's_intrinsic_charge_e": -0.76}], "angles_degrees": {"O–Cu–O": [110]}, "centre's_charge_e": {"intrinsic": 0.76, "Bader": 0.74}, "dipole_moment_D": 2.57, "highest_filled_level_eV": -7.0, "orbital_gap_eV": 4.3, "zero_point_energy_kJ_per_mol": 176.5, "entropy_at_298_K_J_per_mol_K": 475, "strongest_harmonic_infrared_bands_[cm⁻¹,km/mol]": [[1197, 508], [1225, 279], [1237, 415], [1288, 374], [1522, 434]], "atoms_Å": "Cu 0.000 0.000 0.000; F -2.976 2.127 3.443; C -1.777 1.558 3.316; F -1.729 0.519 4.149; F -0.861 2.445 3.707; C -1.475 1.092 1.879; O -0.338 0.563 1.779; C -2.459 1.305 0.907; C -2.400 0.966 -0.449; C -3.621 1.309 -1.325; F -4.114 0.197 -1.870; F -3.256 2.127 -2.312; F -4.604 1.901 -0.646; O -1.486 0.406 -1.107; H -3.364 1.785 1.241"}}, {"species": "C2H4", "name": "ethylene", "formula": "C2H4", "smiles": "C=C", "spin": "singlet"}], "run_times": ["search over shapes, conformers and spins, with the learned potential OrbMol-v2, 3 runs (6 to 21 atoms): 14 to 128 s each on 4 vCPUs (AMD EPYC).", "PBE0-D3(BJ) relaxations and vibrations, in the DFT code (21 atoms): 398 s on 16 vCPUs (AMD EPYC).", "single points in four functionals, with PBE0's charges and bond orders, in the DFT code (21 atoms): 144 s on 16 vCPUs (AMD EPYC).", "PBE0-D3(BJ) relaxations and vibrations, in the DFT code (15 atoms): 491 s on 8 vCPUs (AMD EPYC).", "single points in four functionals, with PBE0's charges and bond orders, in the DFT code (15 atoms): 517 s on 8 vCPUs (AMD EPYC).", "PBE0-D3(BJ) relaxations and vibrations, in the DFT code (6 atoms): 10 s on 4 vCPUs (AMD EPYC).", "single points in four functionals, with PBE0's charges and bond orders, in the DFT code (6 atoms): 17 s on 4 vCPUs (AMD EPYC).", "CCSD(T) in a triple-zeta basis, and MP2 in a quadruple-zeta one, in the DFT code (21 atoms): 44 s on one H200.", "CCSD(T) in a triple-zeta basis, and MP2 in a quadruple-zeta one, in the DFT code (15 atoms): 38 s on one H100.", "CCSD(T) in a triple-zeta basis, and MP2 in a quadruple-zeta one, in the DFT code (6 atoms): 5 s on 4 vCPUs (AMD EPYC).", "PBE0-D3(BJ) single points of the two unrelaxed fragments, in the DFT code (15 atoms): 80 s on 8 vCPUs (AMD EPYC)."]}